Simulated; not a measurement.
{"formula": "C18H16MnN5O4", "space_group": "P-1", "property": "electronic permittivity and Born charges", "method": {"name": "HSE06 perturbation theory, with the ions held, on the structure from r²SCAN+rVV10, in its magnetic order", "program": "dft", "known_error": "In our tests of HSE06 on 15 magnetic insulators, beside four in which it gave no value or didn't finish, the electronic permittivity was typically 6% from the measured one, and no crystal's mean error was much over 10%, except in two compounds of Eu, whose values were 20 and 51% too high, but no tested crystal was molecular or hydrogen-bonded or was made of layers or chains."}, "notes": ["The indices and the reflectance, at normal incidence, hold well below the gap and above the vibrations, and the polarisability is by Clausius and Mossotti's relation. A single permittivity is a mean over directions, and the single index and the reflectance follow from the mean electronic permittivity. The principal indices are listed lowest first, and the birefringence is their spread.", "Tensors have x along a and y in the plane of a and b, and a Born tensor is that of the atom at its site's listed position, with a row for each direction of the field. An element's sites are numbered in the structure's order.", "The structure's stability wasn't tested in HSE06.", "The remaining notes are on the crystal's structure and ground state.", "r²SCAN makes azides too stable beside N₂. So an azide can seem stable though the real one would release energy by giving off N₂.", "Without a U, the gap in r²SCAN+rVV10 of a compound with moments on an open d shell can be several times too narrow.", "r²SCAN+rVV10 can choose the wrong magnetic order, or give one to a crystal that really has none."], "structure": {"cell": {"a": 6.226, "b": 6.582, "c": 11.727, "alpha": 79.23, "beta": 82.77, "gamma": 60.38}, "sites": [["Mn", "1a", 0, 0, 0], ["C", "2i", 0.018, 0.9569, 0.7533], ["C", "2i", 0.1428, 0.0946, 0.7168], ["C", "2i", 0.1814, 0.158, 0.5979], ["C", "2i", 0.1542, 0.2525, 0.1407], ["C", "2i", 0.1719, 0.2484, 0.2702], ["C", "2i", 0.2376, 0.1567, 0.801], ["C", "2i", 0.3122, 0.2789, 0.5611], ["C", "2i", 0.3731, 0.2776, 0.761], ["C", "2i", 0.4093, 0.3366, 0.6436], ["O", "2i", 0.0394, 0.1233, 0.3283], ["O", "2i", 0.2124, 0.1025, 0.9133], ["N", "1e", 0.5, 0.5, 0], ["N", "2i", 0.0421, 0.1018, 0.1408], ["N", "2i", 0.3266, 0.6272, 0.0529], ["H", "2i", 0.0358, 0.4293, 0.0964], ["H", "2i", 0.1077, 0.1093, 0.5351], ["H", "2i", 0.0795, 0.4223, 0.2972], ["H", "2i", 0.3409, 0.3257, 0.4692], ["H", "2i", 0.3333, 0.1805, 0.0942], ["H", "2i", 0.36, 0.1476, 0.3002], ["H", "2i", 0.4513, 0.319, 0.8252], ["H", "2i", 0.5155, 0.4285, 0.6155]], "relaxed_in": "r²SCAN+rVV10", "starting_structure": "a measured one from the Crystallography Open Database"}, "values": {"electronic_permittivity": 3.11, "refractive_index": 1.76, "principal_refractive_indices": [1.6, 1.76, 1.917], "birefringence": 0.317, "reflectance_below_the_gap": 0.076, "electronic_polarisability_Å3_per_formula_unit": 40.4, "electronic_permittivity_tensor": [[3.13, 0.3, -0.32], [0.3, 2.76, 0], [-0.32, 0, 3.45]], "born_charges_e": [{"site": "Mn", "mean": 3.45, "tensor": [[2.72, -0.72, -0.31], [-0.45, 3.37, -0.49], [-1.33, 0.37, 4.27]]}, {"site": "C1", "mean": 1.7, "tensor": [[2.1, 1.13, -0.12], [1.07, 1.0, 0.1], [-0.29, -0.01, 2.0]]}, {"site": "C2", "mean": -0.63, "tensor": [[-0.88, -0.39, 0.51], [-0.41, -0.42, 0.28], [-0.17, -0.07, -0.58]]}, {"site": "C3", "mean": 0.2, "tensor": [[0.36, 0.25, -0.6], [0.28, 0, -0.33], [-0.03, 0, 0.23]]}, {"site": "C4", "mean": 0.22, "tensor": [[0.42, 0.13, 0], [0.18, 0.34, -0.06], [0.01, 0, -0.08]]}, {"site": "C5", "mean": 0.46, "tensor": [[0.75, 0.2, -0.12], [0.2, 0.46, -0.09], [0.02, -0.02, 0.17]]}, {"site": "C6", "mean": 1.05, "tensor": [[0.34, 0.12, -0.32], [0.07, 0.24, -0.12], [-0.47, -0.35, 2.56]]}, {"site": "C7", "mean": -0.42, "tensor": [[-0.75, -0.28, -0.05], [-0.28, -0.43, -0.03], [-0.12, -0.06, -0.07]]}, {"site": "C8", "mean": -0.42, "tensor": [[-0.2, 0.03, 0.02], [0.04, -0.27, -0.03], [0.6, 0.3, -0.8]]}, {"site": "C9", "mean": 0.24, "tensor": [[0.22, 0.16, 0.3], [0.18, -0.03, 0.2], [0.12, 0.08, 0.52]]}, {"site": "O1", "mean": -1.17, "tensor": [[-1.4, -0.72, -0.34], [-0.66, -0.82, -0.29], [-0.44, -0.41, -1.3]]}, {"site": "O2", "mean": -1.65, "tensor": [[-1.1, -0.07, 0.65], [-0.11, -0.73, 0.29], [1.18, 0.49, -3.13]]}, {"site": "N1", "mean": 1.45, "tensor": [[1.09, -1.37, -1.3], [-1.84, 2.36, 2.2], [-0.93, 1.25, 0.91]]}, {"site": "N2", "mean": -1.16, "tensor": [[-0.93, -0.18, 0.29], [-0.25, -0.73, 0.07], [0.09, -0.18, -1.81]]}, {"site": "N3", "mean": -1.49, "tensor": [[-1.22, 1.01, 0.53], [1.17, -2.29, -0.95], [0.45, -0.68, -0.95]]}, {"site": "H1", "mean": 0.04, "tensor": [[0.01, -0.01, -0.04], [-0.02, 0.01, 0.04], [-0.05, 0.11, 0.11]]}, {"site": "H2", "mean": 0.16, "tensor": [[0.13, -0.02, -0.03], [-0.02, 0.15, 0], [-0.05, -0.03, 0.2]]}, {"site": "H3", "mean": 0.02, "tensor": [[-0.03, -0.07, -0.03], [-0.08, 0.05, -0.06], [0.01, -0.08, 0.05]]}, {"site": "H4", "mean": 0.06, "tensor": [[0.13, -0.02, 0.07], [-0.03, 0.19, 0.03], [0.07, 0.04, -0.14]]}, {"site": "H5", "mean": 0.08, "tensor": [[0.04, -0.06, 0.05], [-0.04, 0.05, -0.04], [0.09, -0.04, 0.14]]}, {"site": "H6", "mean": 0.0, "tensor": [[-0.07, -0.05, -0.05], [-0.07, 0.04, 0.05], [-0.07, 0.07, 0.04]]}, {"site": "H7", "mean": 0.18, "tensor": [[0.21, -0.02, 0.08], [0.05, 0.19, 0.06], [0.13, 0.03, 0.14]]}, {"site": "H8", "mean": 0.07, "tensor": [[-0.04, -0.1, 0.03], [-0.1, 0.11, 0.02], [0.05, 0.01, 0.13]]}]}, "ground_state": {"method": "r²SCAN+rVV10", "program": "dft", "energy_above_hull_meV_per_atom": 254, "magnetic_order": "antiferromagnetic"}, "notes_on_the_results": {"notes": ["The remaining notes are on the crystal's structure and ground state.", "Its volume ends 6% smaller than in the measured structure from which it began. The calculation leaves out thermal and zero-point expansion."]}, "run_times": {"this_property": ["HSE06 single point (88 atoms, 8 k-points, spin-polarised): 2.4 min on 16 vCPUs (Intel Xeon).", "HSE06 DFPT permittivity and Born charges with their ground state (88 atoms, 8 k-points, further k-points of its own for the field's response, spin-polarised): 25 min on 32 vCPUs (Intel Xeon).", "Together these used 14 vCPU-hours."]}}